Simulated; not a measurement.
{"formula": "SrGa2Se4", "space_group": "I422", "property": "electric field gradients and quadrupole couplings", "method": {"name": "r²SCAN+rVV10", "program": "dft", "known_error": "In our tests on 74 crystals, 83 quadrupole couplings of various elements lay typically 10% from the measured ones, and within 25% four times in five, though small ones can be far off."}, "notes": ["The gradients are for atoms at rest. Vzz is the tensor's principal value of largest size. A coupling is the size of eQVzz/h, for the isotope's tabulated quadrupole moment Q (Stone, IAEA, INDC(NDS)-0833, 2021).", "The remaining notes are on the crystal's structure and ground state.", "The gap in r²SCAN+rVV10 is typically 20 to 30% too narrow, by our tests."], "caution": "Some of these results are doubtful; see the notes after them.", "structure": {"cell": {"a": 7.71, "c": 6.22}, "sites": [["Sr", "2a", 0, 0, 0], ["Ga", "4c", 0, 0.5, 0], ["Se", "8j", 0.1698, 0.6698, 0.25]], "relaxed_in": "r²SCAN+rVV10", "starting_structure": "a calculated one from the Alexandria database"}, "values": {"sites": {"Sr": {"Vzz_1e21_V_per_m2": 1.57, "asymmetry": 0.0, "isotope": "87Sr", "quadrupole_coupling_size_MHz": 11.6, "highest_NQR_line_MHz": 1.93}, "Ga": {"Vzz_1e21_V_per_m2": 1.27, "asymmetry": 0.92, "Vzz_axis": "at right angles to c", "isotope": "69Ga", "quadrupole_coupling_size_MHz": 5.24, "highest_NQR_line_MHz": 2.97}, "Se": {"Vzz_1e21_V_per_m2": -21.9, "asymmetry": 0.37}}}, "ground_state": {"method": "r²SCAN+rVV10", "program": "dft", "energy_above_hull_meV_per_atom": 20, "magnetic_order": "none"}, "notes_on_the_results": {"notes": ["By Löwdin's projections, Ga's p orbital along the axis of Vzz holds 0.59 electrons, and the two across it 0.57 each on average. These counts move charge from anions to cations, so they compare only between sites with like neighbours, and to about 0.03 electron. In our tests an imbalance of under 0.2 electron followed the gradient poorly.", "Where the asymmetry is near 1, Vzz's sign and axis say little.", "The remaining notes are on the crystal's structure and ground state.", "The crystal lies 20 meV per atom above another structure of this formula, one from OQMD in space group Fddd.", "Another structure of this formula, one from the Materials Project in space group Cccm, lies 15 meV per atom below the crystal."]}, "run_times": {"this_property": ["r²SCAN+rVV10 single point with electric field gradients (7 atoms, 192 k-points): 13 s on 4 vCPUs (AMD EPYC).", "r²SCAN+rVV10 single point (7 atoms, 192 k-points): 17 s on 4 vCPUs (AMD EPYC).", "Together these used 2.0 vCPU-minutes."]}}